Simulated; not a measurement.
{"formula": "Y11Pt4Zn9", "space_group": "Cmmm", "property": "electric field gradients and quadrupole couplings", "method": {"name": "r²SCAN", "program": "dft", "known_error": "These runs use's own PAW data, which differ from the ground state's."}, "notes": ["The gradients are for atoms at rest. Vzz is the tensor's principal value of largest size. A coupling is the size of eQVzz/h, for the isotope's tabulated quadrupole moment Q (Stone, IAEA, INDC(NDS)-0833, 2021). A site's number counts its element's sites in the structure's order.", "Spin–orbit coupling is left out, which can move the gradients at and beside Pt. In our tests it moved some heavy elements' by next to nothing, and Bi's in Bi₂Se₃ by over half.", "We haven't compared a gradient at Pt with measurement, so the known error doesn't cover it."], "caution": "Some of these results are doubtful; see the notes after them.", "values": {"sites": {"Y1": {"Vzz_1e21_V_per_m2": 3.81, "asymmetry": 0.24}, "Y2": {"Vzz_1e21_V_per_m2": 4.21, "asymmetry": 0.38}, "Y3": {"Vzz_1e21_V_per_m2": 3.59, "asymmetry": 0.11}, "Y4": {"Vzz_1e21_V_per_m2": 4.74, "asymmetry": 0.32}, "Y5": {"Vzz_1e21_V_per_m2": 3.81, "asymmetry": 0.06}, "Pt": {"Vzz_1e21_V_per_m2": 25.3, "asymmetry": 0.24, "Vzz_axis": "along c"}, "Zn1": {"Vzz_1e21_V_per_m2": 7.89, "asymmetry": 0.05, "isotope": "67Zn", "quadrupole_coupling_size_MHz": 23.3, "highest_NQR_line_MHz": 6.98}, "Zn2": {"Vzz_1e21_V_per_m2": 1.36, "asymmetry": 0.98, "isotope": "67Zn", "quadrupole_coupling_size_MHz": 4.02, "highest_NQR_line_MHz": 1.07}, "Zn3": {"Vzz_1e21_V_per_m2": -0.71, "asymmetry": 0.01, "isotope": "67Zn", "quadrupole_coupling_size_MHz": 2.1, "highest_NQR_line_MHz": 0.63}}}, "structure": {"cell": {"a": 13.908, "b": 20.891, "c": 3.636}, "sites": [["Y", "2a", 0, 0, 0], ["Y", "4g", 0.2804, 0, 0], ["Y", "4i", 0, 0.1699, 0], ["Y", "4i", 0, 0.3628, 0], ["Y", "8p", 0.243, 0.1703, 0], ["Pt", "8q", 0.1484, 0.4042, 0.5], ["Zn", "2c", 0.5, 0, 0.5], ["Zn", "8q", 0.1057, 0.262, 0.5], ["Zn", "8q", 0.1326, 0.0763, 0.5]], "relaxed_in": "r²SCAN", "starting_structure": "a guess, made by putting other elements into a known structure and scaling its cell"}, "ground_state": {"method": "r²SCAN", "program": "dft", "energy_above_hull_meV_per_atom": 48, "magnetic_order": "none"}, "notes_on_the_results": {"notes": ["By Löwdin's projections in the DFT code, Pt's d orbitals hold 9.06 electrons, and dxy + dx²−y² − (dxz + dyz)/2 − dz² is +0.02, with z along the axis of Vzz. These counts move charge from anions to cations, so they compare only between sites with like neighbours, and to about 0.03 electron. A positive imbalance makes Vzz more positive, but uneven p orbitals, which aren't counted, often outweigh it.", "The gradient at Pt is what is left of large parts that cancel.", "At Y1, Y2, Y3, Y4, Y5, Zn1, Zn2 and Zn3, a coarser mesh of k-points may change the gradient by up to a quarter, or by 0.04 × 10²¹ V/m² where it is small.", "Where the asymmetry is near 1, Vzz's sign and axis say little."]}, "run_times": {"this_property": ["r²SCAN single point with electric field gradients (24 atoms, 360 k-points): 52 s on 16 vCPUs (Intel Xeon).", "r²SCAN single point with electric field gradients on a coarser k-mesh as a check (24 atoms, 168 k-points): 3.0 min on 4 vCPUs (Intel Xeon).", "r²SCAN single point (24 atoms, 168 k-points): 93 s on 16 vCPUs (Intel Xeon).", "Together these used 51 vCPU-minutes."]}}